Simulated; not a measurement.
{"formula": "PuTe3", "space_group": "Cmcm", "property": "surface energy and work function", "of": {"face": "(0 1 0)", "termination": "2 Te, with Pu at 2.50 Å beneath it as cut"}, "method": {"name": "r²SCAN+rVV10 on a slab", "program": "dft", "known_error": "In our r²SCAN tests on four faces of Fe and Ni, work functions were 0.25 to 1.0 eV too low, and Fe's mean surface energy matched measurement; other magnets' are untested."}, "notes": ["The slab was started in the crystal's magnetic order, and no other was tried at the face.", "Its f electrons can settle in other orbitals than the crystal's, which isn't checked directly. In our tests that moved a metal's surface energy by about 0.1 J/m², and made an oxide's far too high.", "The surface stress is rough: in our test on one face of a metal, it went from 0.8 to 1.9 N/m with the mesh and the thickness.", "Layers, chains or molecules can stay where the learned potential left them, with forces under the limit, so the outer atoms' moves are unsure.", "The moments are sizes, for each element's outermost atoms, however deep those lie. Each is within a sphere whose radius is about 0.4 of its atom's shortest bond, so a change in that bond at the face changes the value by that alone.", "The cut breaks no bond between nearest neighbours.", "The slab is bare and stoichiometric. A learned potential (PET-OMat) chose its cut and starting positions, from which r²SCAN+rVV10 relaxed it. A reconstruction may have been missed, and no other thickness was tried.", "The values leave out spin–orbit coupling.", "The remaining notes are on the crystal's structure and ground state.", "A partly filled 5f shell has several states in r²SCAN, and a calculation can end in one that is up to 0.1 eV per atom above the lowest, with another gap and another ranking of the magnetic orders. In our tests, r²SCAN's volumes for metals with moments on plutonium ran from 6% too small to 10% too large.", "The ground state's moments on plutonium are the spins alone, without the orbital moments that spin–orbit coupling brings. The real moments on plutonium, and their order, may be quite different, and in many such metals they vanish.", "DFT can miss strong correlation in the 5f bands of plutonium, so the real states at the Fermi level may be quite different.", "r²SCAN+rVV10 can give a metal moments that are too large, or that the real one lacks, and can choose the wrong order."], "caution": "The crystal's structure or ground state is in some doubt; see the notes after the results.", "values": {"surface_energy_J_per_m2": 0.18, "cleavage_energy_meV_per_A2": 23.0, "work_function_eV": 5.04, "tensile_surface_stress_averaged_over_directions_N_per_m": 0.0, "outer_atoms_move_out_from_slab_middle_A": {"Te": 0.01}, "moment_within_spheres_of_topmost_atoms_μB": {"Pu": 4.94}, "their_moment_within_spheres_in_the_crystal_μB": {"Pu": 4.93}}, "structure": {"cell": {"a": 4.348, "b": 25.635, "c": 4.375}, "sites": [["Pu", "4c", 0, 0.17, 0.25], ["Te", "4c", 0, 0.297, 0.25], ["Te", "4c", 0, 0.5726, 0.25], ["Te", "4c", 0, 0.9278, 0.25]], "relaxed_in": "r²SCAN+rVV10", "starting_structure": "a calculated one from the Materials Project", "slab": {"atoms": 8, "thickness_A": 12.8, "surface_cell": {"a": 4.37, "b": 4.35, "gamma": 90.0}}}, "ground_state": {"method": "r²SCAN+rVV10", "program": "dft", "energy_above_hull_meV_per_atom": 0, "magnetic_order": "ferromagnetic", "kind_of_order_is_decided_in_this_method": false}, "notes_on_the_results": {"notes": ["The remaining notes are on the crystal's structure and ground state.", "The magnetic order is undecided, since the lowest states are too close to rank with confidence.", "Spin–orbit coupling takes the ground state's density of states at the Fermi level from 0.40 to 0.65 per eV per atom. So large a change may come from a sharp peak, and is then unreliable."]}, "run_times": {"this_property": ["The learned potential PET-OMat, first guess at the structure, which DFT may not use (8 atoms): 13 s on 4 vCPUs (AMD EPYC).", "The learned potential PET-OMat, screening and relaxations of candidate slabs (at most 96 atoms, 14 faces): 2.4 min on 16 vCPUs (AMD EPYC).", "r²SCAN+rVV10 relaxation in a fixed cell (8 atoms, 81 k-points, spin-polarised, cell with vacuum, 3 steps): 69 s on 16 vCPUs (AMD EPYC).", "r²SCAN+rVV10 single point (8 atoms, 169 k-points, spin-polarised, cell with vacuum): 2.0 min on 4 vCPUs (AMD EPYC 9R45).", "r²SCAN+rVV10 single point (8 atoms, 1,014 k-points, spin-polarised): 3.3 min on 16 vCPUs (AMD EPYC).", "Together these used 2.0 vCPU-hours."]}}